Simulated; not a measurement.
{"material": "amorphous La₀.₈Sr₀.₂O₁.₄ on 4H-SiC", "family": "amorphous insulators on GaN and silicon carbide", "design": {"channel": "4H-SiC", "host": "La", "guest": "Sr", "share": 0.2, "nitrogen": 0}, "what": "one periodic stack of partly crystallised La₀.₈Sr₀.₂O₁.₄ and 4H-SiC(0001), with two interfaces", "formula": "La28Sr7C120H24O61Si120", "method": "Quenched from the melt with the learned potential PET-MAD, and partly relaxed in r²SCAN with the channel's inner planes held. The barriers use this stack's line-up, HSE06 edges for the channel, and dielectric-dependent PBE0 edges for the vibrating glass. The channel is two mirrored halves, whose backs are capped with hydrogen and face each other across a gap.", "check_against_measurements": {"summary": "Barriers for holes were compared with 18 photoemission values from three groups, mostly of simple oxides on GaN. A change of insulator within one group's values was 0.63 eV off, against 1.03 eV for predicting no change, but among the metal oxides alone it was hardly better than predicting no change. Barriers for electrons failed the same check (1.6 eV off, no better than no change), and oxynitrides, the interface's own dipole and the other properties are unchecked.", "properties": {"barrier for holes": {"bar": "missed, with an error in a change of 0.63 eV, where 0.5 was allowed and predicting no change gives 1.03", "least_change_taken_as_resolved": "0.65 eV"}}, "failed": {"barrier for electrons": "an error in a change of 1.63 eV, against a bar of 0.50 and 1.60 for predicting no change"}}, "known_limit": "Against 12 measured cases on GaN and SiC, ten of this method's conduction edges were within about 0.8 eV, as often high as low. MgO's was about 3 eV too low, and that of an oxide of Al and Ti 1.5 eV too high. So a change in the barrier for electrons between insulators was no better than predicting none.", "caveats": ["By our own rule, a cell is partly crystallised if its cations' strongest Bragg peak is over half a perfect crystal's. Glassy ones have 0.15 to 0.4 of it, and some lie between.", "The hybrid's gaps of these glasses can miss those of real films by about 2 eV either way. Silica's is 9.9 eV against a measured 8.9 (Afanas'ev and Stesmans, 2000), and MgO's barriers on GaN are 2.3 eV for holes and 0.1 for electrons, against a measured 1.2 and 2.8 (Supardan and colleagues, 2019)."], "caution": "Some of these results are doubtful; see the notes after them.", "quench_ps": 13.8, "partly_crystallised": true, "strongest_bragg_peak_of_the_cations": 0.623, "barriers_ev": {"electrons": -0.565, "holes": 2.36}, "r2scan_gap_at_one_k_point_ev": 1.272, "largest_force_left_ev_angstrom": 0.218, "structure_from_learned_potential": {"lattice_angstrom": [[9.228, 5.328, 0.0], [-9.228, 5.328, 0.0], [0.0, 0.0, 46.171]], "sites_fractional": [["Si", 0.9979, 0.5013, 0.5946], ["Si", 0.1709, 0.8423, 0.5945], ["Si", 0.0034, 0.0053, 0.5949], ["Si", 0.1656, 0.3365, 0.5814], ["Si", 0.3284, 0.6686, 0.5954], ["Si", 0.3375, 0.1723, 0.5919], ["Si", 0.4974, 0.4998, 0.5941], ["Si", 0.6658, 0.8334, 0.5944], ["Si", 0.5019, 0.0045, 0.595], ["Si", 0.6661, 0.3381, 0.5951], ["Si", 0.837, 0.6705, 0.5949], ["Si", 0.8356, 0.1634, 0.5956], ["C", 0.1646, 0.6693, 0.5808], ["C", 0.3368, 0.0049, 0.5797], ["C", 0.1683, 0.1696, 0.5786], ["C", 0.3337, 0.505, 0.5796], ["C", 0.4978, 0.8341, 0.581], ["C", 0.5018, 0.3377, 0.5792], ["C", 0.6664, 0.6663, 0.5809], ["C", 0.8342, 0.9996, 0.5803], ["C", 0.6703, 0.1703, 0.5816], ["C", 0.8336, 0.5023, 0.5804], ["C", 0.0023, 0.8382, 0.5807], ["C", 0.997, 0.3341, 0.5798], ["Si", 0.1662, 0.6679, 0.5397], ["Si", 0.3344, 0.0005, 0.5391], ["Si", 0.1666, 0.1655, 0.5376], ["Si", 0.335, 0.5025, 0.538], ["Si", 0.4994, 0.8339, 0.5398], ["Si", 0.5014, 0.3343, 0.5389], ["Si", 0.6672, 0.6665, 0.5397], ["Si", 0.8327, 0.9992, 0.5396], ["Si", 0.667, 0.1669, 0.5401], ["Si", 0.8332, 0.5008, 0.5396], ["Si", 0.9998, 0.8337, 0.5397], ["Si", 0.9976, 0.3332, 0.5381], ["C", 0.1667, 0.5, 0.5255], ["C", 0.3333, 0.8333, 0.5255], ["C", 0.1667, 1.0, 0.5255], ["C", 0.3333, 0.3333, 0.5255], ["C", 0.5, 0.6667, 0.5255], ["C", 0.5, 0.1667, 0.5255], ["C", 0.6667, 0.5, 0.5255], ["C", 0.8333, 0.8333, 0.5255], ["C", 0.6667, 1.0, 0.5255], ["C", 0.8333, 0.3333, 0.5255], ["C", 0.0, 0.6667, 0.5255], ["C", 0.0, 0.1667, 0.5255], ["Si", 0.1667, 0.5, 0.4845], ["Si", 0.3333, 0.8333, 0.4845], ["Si", 0.1667, 1.0, 0.4845], ["Si", 0.3333, 0.3333, 0.4845], ["Si", 0.5, 0.6667, 0.4845], ["Si", 0.5, 0.1667, 0.4845], ["Si", 0.6667, 0.5, 0.4845], ["Si", 0.8333, 0.8333, 0.4845], ["Si", 0.6667, 1.0, 0.4845], ["Si", 0.8333, 0.3333, 0.4845], ["Si", 0.0, 0.6667, 0.4845], ["Si", 0.0, 0.1667, 0.4845], ["C", 0.1667, 0.6667, 0.4708], ["C", 0.3333, 0.0, 0.4708], ["C", 0.1667, 0.1667, 0.4708], ["C", 0.3333, 0.5, 0.4708], ["C", 0.5, 0.8333, 0.4708], ["C", 0.5, 0.3333, 0.4708], ["C", 0.6667, 0.6667, 0.4708], ["C", 0.8333, 0.0, 0.4708], ["C", 0.6667, 0.1667, 0.4708], ["C", 0.8333, 0.5, 0.4708], ["C", 0.0, 0.8333, 0.4708], ["C", 0.0, 0.3333, 0.4708], ["Si", 0.1667, 0.6667, 0.4299], ["Si", 0.3333, 0.0, 0.4299], ["Si", 0.1667, 0.1667, 0.4299], ["Si", 0.3333, 0.5, 0.4299], ["Si", 0.5, 0.8333, 0.4299], ["Si", 0.5, 0.3333, 0.4299], ["Si", 0.6667, 0.6667, 0.4299], ["Si", 0.8333, 0.0, 0.4299], ["Si", 0.6667, 0.1667, 0.4299], ["Si", 0.8333, 0.5, 0.4299], ["Si", 0.0, 0.8333, 0.4299], ["Si", 0.0, 0.3333, 0.4299], ["C", 1.0, 0.5, 0.4164], ["C", 0.1667, 0.8333, 0.4164], ["C", 0.0, 0.0, 0.4164], ["C", 0.1667, 0.3333, 0.4164], ["C", 0.3333, 0.6667, 0.4164], ["C", 0.3333, 0.1667, 0.4164], ["C", 0.5, 0.5, 0.4164], ["C", 0.6667, 0.8333, 0.4164], ["C", 0.5, 1.0, 0.4164], ["C", 0.6667, 0.3333, 0.4164], ["C", 0.8333, 0.6667, 0.4164], ["C", 0.8333, 0.1667, 0.4164], ["Si", 1.0, 0.5, 0.3754], ["Si", 0.1667, 0.8333, 0.3754], ["Si", 0.0, 0.0, 0.3754], ["Si", 0.1667, 0.3333, 0.3754], ["Si", 0.3333, 0.6667, 0.3754], ["Si", 0.3333, 0.1667, 0.3754], ["Si", 0.5, 0.5, 0.3754], ["Si", 0.6667, 0.8333, 0.3754], ["Si", 0.5, 1.0, 0.3754], ["Si", 0.6667, 0.3333, 0.3754], ["Si", 0.8333, 0.6667, 0.3754], ["Si", 0.8333, 0.1667, 0.3754], ["C", 0.1667, 0.6667, 0.3617], ["C", 0.3333, 0.0, 0.3617], ["C", 0.1667, 0.1667, 0.3617], ["C", 0.3333, 0.5, 0.3617], ["C", 0.5, 0.8333, 0.3617], ["C", 0.5, 0.3333, 0.3617], ["C", 0.6667, 0.6667, 0.3617], ["C", 0.8333, 0.0, 0.3617], ["C", 0.6667, 0.1667, 0.3617], ["C", 0.8333, 0.5, 0.3617], ["C", 0.0, 0.8333, 0.3617], ["C", 0.0, 0.3333, 0.3617], ["H", 0.1667, 0.6667, 0.3386], ["H", 0.3333, 0.0, 0.3386], ["H", 0.1667, 0.1667, 0.3386], ["H", 0.3333, 0.5, 0.3386], ["H", 0.5, 0.8333, 0.3386], ["H", 0.5, 0.3333, 0.3386], ["H", 0.6667, 0.6667, 0.3386], ["H", 0.8333, 0.0, 0.3386], ["H", 0.6667, 0.1667, 0.3386], ["H", 0.8333, 0.5, 0.3386], ["H", 0.0, 0.8333, 0.3386], ["H", 0.0, 0.3333, 0.3386], ["Si", 0.9988, 0.4957, 0.9994], ["Si", 0.1708, 0.8373, 0.0002], ["Si", 0.0055, 0.0001, 0.9996], ["Si", 0.1634, 0.3253, 0.0014], ["Si", 0.3294, 0.6652, 0.999], ["Si", 0.3389, 0.1731, 0.0018], ["Si", 0.492, 0.4985, 0.9997], ["Si", 0.6657, 0.8305, 0.999], ["Si", 0.5032, 0.0083, 0.9972], ["Si", 0.6666, 0.3419, 0.9996], ["Si", 0.8392, 0.6694, 0.9992], ["Si", 0.8338, 0.1657, 0.9989], ["C", 0.1647, 0.6661, 0.0129], ["C", 0.3369, 0.0031, 0.0135], ["C", 0.1679, 0.1641, 0.0149], ["C", 0.3282, 0.4991, 0.0137], ["C", 0.4992, 0.8352, 0.0116], ["C", 0.5019, 0.339, 0.0146], ["C", 0.6667, 0.6645, 0.0124], ["C", 0.8346, 0.9988, 0.0124], ["C", 0.6689, 0.1718, 0.0122], ["C", 0.8364, 0.5026, 0.0133], ["C", 0.0026, 0.8342, 0.0136], ["C", 0.9986, 0.3307, 0.0136], ["Si", 0.1662, 0.6664, 0.0542], ["Si", 0.3343, 0.0004, 0.0544], ["Si", 0.1666, 0.1659, 0.0551], ["Si", 0.3325, 0.5001, 0.0545], ["Si", 0.4998, 0.834, 0.0535], ["Si", 0.5007, 0.3347, 0.0549], ["Si", 0.6668, 0.6661, 0.0539], ["Si", 0.8335, 0.9998, 0.0539], ["Si", 0.6669, 0.1674, 0.0537], ["Si", 0.8339, 0.5005, 0.0543], ["Si", 0.0003, 0.8334, 0.0545], ["Si", 0.9993, 0.3328, 0.0545], ["C", 0.1667, 0.5, 0.068], ["C", 0.3333, 0.8333, 0.068], ["C", 0.1667, 1.0, 0.068], ["C", 0.3333, 0.3333, 0.068], ["C", 0.5, 0.6667, 0.068], ["C", 0.5, 0.1667, 0.068], ["C", 0.6667, 0.5, 0.068], ["C", 0.8333, 0.8333, 0.068], ["C", 0.6667, 1.0, 0.068], ["C", 0.8333, 0.3333, 0.068], ["C", 0.0, 0.6667, 0.068], ["C", 0.0, 0.1667, 0.068], ["Si", 0.1667, 0.5, 0.1091], ["Si", 0.3333, 0.8333, 0.1091], ["Si", 0.1667, 1.0, 0.1091], ["Si", 0.3333, 0.3333, 0.1091], ["Si", 0.5, 0.6667, 0.1091], ["Si", 0.5, 0.1667, 0.1091], ["Si", 0.6667, 0.5, 0.1091], ["Si", 0.8333, 0.8333, 0.1091], ["Si", 0.6667, 1.0, 0.1091], ["Si", 0.8333, 0.3333, 0.1091], ["Si", 0.0, 0.6667, 0.1091], ["Si", 0.0, 0.1667, 0.1091], ["C", 0.1667, 0.6667, 0.1227], ["C", 0.3333, 0.0, 0.1227], ["C", 0.1667, 0.1667, 0.1227], ["C", 0.3333, 0.5, 0.1227], ["C", 0.5, 0.8333, 0.1227], ["C", 0.5, 0.3333, 0.1227], ["C", 0.6667, 0.6667, 0.1227], ["C", 0.8333, 0.0, 0.1227], ["C", 0.6667, 0.1667, 0.1227], ["C", 0.8333, 0.5, 0.1227], ["C", 0.0, 0.8333, 0.1227], ["C", 0.0, 0.3333, 0.1227], ["Si", 0.1667, 0.6667, 0.1636], ["Si", 0.3333, 0.0, 0.1636], ["Si", 0.1667, 0.1667, 0.1636], ["Si", 0.3333, 0.5, 0.1636], ["Si", 0.5, 0.8333, 0.1636], ["Si", 0.5, 0.3333, 0.1636], ["Si", 0.6667, 0.6667, 0.1636], ["Si", 0.8333, 0.0, 0.1636], ["Si", 0.6667, 0.1667, 0.1636], ["Si", 0.8333, 0.5, 0.1636], ["Si", 0.0, 0.8333, 0.1636], ["Si", 0.0, 0.3333, 0.1636], ["C", 1.0, 0.5, 0.1771], ["C", 0.1667, 0.8333, 0.1771], ["C", 0.0, 0.0, 0.1771], ["C", 0.1667, 0.3333, 0.1771], ["C", 0.3333, 0.6667, 0.1771], ["C", 0.3333, 0.1667, 0.1771], ["C", 0.5, 0.5, 0.1771], ["C", 0.6667, 0.8333, 0.1771], ["C", 0.5, 1.0, 0.1771], ["C", 0.6667, 0.3333, 0.1771], ["C", 0.8333, 0.6667, 0.1771], ["C", 0.8333, 0.1667, 0.1771], ["Si", 1.0, 0.5, 0.2181], ["Si", 0.1667, 0.8333, 0.2181], ["Si", 0.0, 0.0, 0.2181], ["Si", 0.1667, 0.3333, 0.2181], ["Si", 0.3333, 0.6667, 0.2181], ["Si", 0.3333, 0.1667, 0.2181], ["Si", 0.5, 0.5, 0.2181], ["Si", 0.6667, 0.8333, 0.2181], ["Si", 0.5, 1.0, 0.2181], ["Si", 0.6667, 0.3333, 0.2181], ["Si", 0.8333, 0.6667, 0.2181], ["Si", 0.8333, 0.1667, 0.2181], ["C", 0.1667, 0.6667, 0.2318], ["C", 0.3333, 0.0, 0.2318], ["C", 0.1667, 0.1667, 0.2318], ["C", 0.3333, 0.5, 0.2318], ["C", 0.5, 0.8333, 0.2318], ["C", 0.5, 0.3333, 0.2318], ["C", 0.6667, 0.6667, 0.2318], ["C", 0.8333, 0.0, 0.2318], ["C", 0.6667, 0.1667, 0.2318], ["C", 0.8333, 0.5, 0.2318], ["C", 0.0, 0.8333, 0.2318], ["C", 0.0, 0.3333, 0.2318], ["H", 0.1667, 0.6667, 0.255], ["H", 0.3333, 0.0, 0.255], ["H", 0.1667, 0.1667, 0.255], ["H", 0.3333, 0.5, 0.255], ["H", 0.5, 0.8333, 0.255], ["H", 0.5, 0.3333, 0.255], ["H", 0.6667, 0.6667, 0.255], ["H", 0.8333, 0.0, 0.255], ["H", 0.6667, 0.1667, 0.255], ["H", 0.8333, 0.5, 0.255], ["H", 0.0, 0.8333, 0.255], ["H", 0.0, 0.3333, 0.255], ["O", 0.3662, 0.1137, 0.7447], ["La", 0.187, 0.4518, 0.9345], ["O", 0.2605, 0.4367, 0.886], ["O", 0.5008, 0.0098, 0.6305], ["O", 0.6548, 0.7897, 0.7963], ["O", 0.6517, 0.7596, 0.9055], ["O", 0.8198, 0.4887, 0.808], ["Sr", 0.2237, 0.6279, 0.8625], ["La", 0.7438, 0.2677, 0.9307], ["O", 0.1964, 0.2041, 0.8356], ["O", 0.6991, 0.0701, 0.901], ["La", 0.1104, 0.9363, 0.8651], ["O", 0.6168, 0.5375, 0.7392], ["O", 0.0344, 0.0673, 0.8965], ["O", 0.6061, 0.7146, 0.6872], ["La", 0.9141, 0.9666, 0.7959], ["La", 0.8444, 0.9828, 0.9319], ["O", 0.588, 0.3074, 0.6954], ["La", 0.8369, 0.5234, 0.7303], ["Sr", 0.211, 0.3029, 0.6462], ["O", 0.02, 0.9991, 0.964], ["Sr", 0.851, 0.9587, 0.6642], ["O", 0.2203, 0.4141, 0.7413], ["O", 0.6434, 0.4009, 0.8968], ["La", 0.0656, 0.6775, 0.6622], ["La", 0.4891, 0.8244, 0.6631], ["O", 0.4737, 0.7921, 0.849], ["La", 0.3991, 0.3353, 0.7286], ["O", 0.184, 0.8586, 0.6295], ["La", 0.6923, 0.7883, 0.7331], ["La", 0.9782, 0.247, 0.7279], ["O", 0.4689, 0.4957, 0.9645], ["O", 0.9907, 0.4864, 0.6296], ["O", 0.0763, 0.6938, 0.7463], ["O", 0.9787, 0.4386, 0.9], ["O", 0.0299, 0.0356, 0.629], ["Sr", 0.7888, 0.2845, 0.6631], ["O", 0.6665, 0.3665, 0.9645], ["La", 0.3828, 0.0952, 0.6651], ["O", 0.3166, 0.6555, 0.6304], ["O", 0.2477, 0.637, 0.7859], ["La", 0.234, 0.0489, 0.9344], ["O", 0.1776, 0.8465, 0.9645], ["La", 0.399, 0.3478, 0.8682], ["La", 0.0419, 0.6711, 0.9307], ["O", 0.8835, 0.678, 0.6923], ["O", 0.5596, 0.096, 0.793], ["O", 0.0043, 0.4601, 0.7005], ["Sr", 0.4756, 0.0049, 0.8703], ["O", 0.826, 0.069, 0.8342], ["O", 0.858, 0.7404, 0.7662], ["O", 0.5099, 0.0263, 0.9619], ["O", 0.3132, 0.6555, 0.9631], ["La", 0.9974, 0.2358, 0.867], ["O", 0.353, 0.1927, 0.9668], ["O", 0.9179, 0.8032, 0.8319], ["O", 0.4954, 0.8405, 0.7452], ["O", 0.1505, 0.2979, 0.9664], ["O", 0.8546, 0.6756, 0.9633], ["O", 0.2551, 0.2021, 0.6874], ["O", 0.2568, 0.889, 0.8295], ["La", 0.5675, 0.0894, 0.7317], ["O", 0.6628, 0.831, 0.6294], ["O", 0.6731, 0.0492, 0.691], ["O", 0.6559, 0.3469, 0.6301], ["O", 0.9298, 0.7213, 0.8925], ["La", 0.2071, 0.3958, 0.7954], ["O", 0.7931, 0.2824, 0.749], ["La", 0.2505, 0.6511, 0.7323], ["La", 0.4677, 0.842, 0.7986], ["O", 0.9855, 0.2108, 0.7781], ["O", 0.2915, 0.8458, 0.6906], ["La", 0.8119, 0.5273, 0.8625], ["La", 0.8127, 0.2623, 0.8006], ["Sr", 0.1022, 0.9268, 0.7289], ["O", 0.8355, 0.1614, 0.9629], ["O", 0.4723, 0.4892, 0.629], ["La", 0.6515, 0.5659, 0.7934], ["O", 0.6641, 0.8212, 0.9635], ["O", 0.9961, 0.4823, 0.9634], ["O", 0.3323, 0.1843, 0.6267], ["O", 0.6104, 0.5489, 0.8461], ["La", 0.6541, 0.5427, 0.6628], ["La", 0.3452, 0.1214, 0.7969], ["La", 0.0529, 0.7229, 0.7958], ["O", 0.8574, 0.1647, 0.6302], ["La", 0.6892, 0.8054, 0.8578], ["O", 0.845, 0.6721, 0.6303], ["La", 0.6506, 0.5738, 0.9343], ["Sr", 0.4827, 0.8388, 0.9319], ["O", 0.2594, 0.8102, 0.9004], ["O", 0.9146, 0.0002, 0.7212], ["O", 0.4088, 0.3626, 0.7851], ["O", 0.0425, 0.4092, 0.8316], ["O", 0.1231, 0.9664, 0.7814], ["O", 0.3418, 0.1232, 0.8851]]}, "structure_after_r2scan": {"lattice_angstrom": [[9.228, 5.328, 0.0], [-9.228, 5.328, 0.0], [0.0, 0.0, 46.171]], "sites_fractional": [["Si", 0.9966, 0.4982, 0.5935], ["Si", 0.1662, 0.8358, 0.5947], ["Si", 0.9992, 0.9981, 0.5938], ["Si", 0.1667, 0.3365, 0.5825], ["Si", 0.3266, 0.6659, 0.595], ["Si", 0.3359, 0.1738, 0.5933], ["Si", 0.4989, 0.5011, 0.5941], ["Si", 0.6674, 0.8345, 0.594], ["Si", 0.5022, 0.0032, 0.596], ["Si", 0.6669, 0.3365, 0.5946], ["Si", 0.8328, 0.6668, 0.5953], ["Si", 0.8418, 0.1648, 0.5946], ["C", 0.1638, 0.6673, 0.5805], ["C", 0.3347, 0.0037, 0.5813], ["C", 0.166, 0.1676, 0.5792], ["C", 0.3343, 0.504, 0.5796], ["C", 0.4975, 0.8334, 0.5815], ["C", 0.5012, 0.3364, 0.5797], ["C", 0.6663, 0.667, 0.5806], ["C", 0.834, 0.9986, 0.5796], ["C", 0.6711, 0.1685, 0.582], ["C", 0.8326, 0.5012, 0.5802], ["C", 0.9996, 0.8329, 0.5805], ["C", 0.999, 0.3345, 0.5785], ["Si", 0.166, 0.6675, 0.5395], ["Si", 0.3343, 0.0006, 0.5398], ["Si", 0.1662, 0.1656, 0.5378], ["Si", 0.3347, 0.502, 0.5379], ["Si", 0.4992, 0.8338, 0.54], ["Si", 0.5012, 0.334, 0.5392], ["Si", 0.6673, 0.6665, 0.5397], ["Si", 0.8327, 0.9989, 0.5392], ["Si", 0.6672, 0.1663, 0.5402], ["Si", 0.8331, 0.5009, 0.5395], ["Si", 0.999, 0.8323, 0.5396], ["Si", 0.9984, 0.3333, 0.5376], ["C", 0.1667, 0.5, 0.5255], ["C", 0.3333, 0.8333, 0.5255], ["C", 0.1667, 1.0, 0.5255], ["C", 0.3333, 0.3333, 0.5255], ["C", 0.5, 0.6667, 0.5255], ["C", 0.5, 0.1667, 0.5255], ["C", 0.6667, 0.5, 0.5255], ["C", 0.8333, 0.8333, 0.5255], ["C", 0.6667, 1.0, 0.5255], ["C", 0.8333, 0.3333, 0.5255], ["C", 0.0, 0.6667, 0.5255], ["C", 0.0, 0.1667, 0.5255], ["Si", 0.1667, 0.5, 0.4845], ["Si", 0.3333, 0.8333, 0.4845], ["Si", 0.1667, 1.0, 0.4845], ["Si", 0.3333, 0.3333, 0.4845], ["Si", 0.5, 0.6667, 0.4845], ["Si", 0.5, 0.1667, 0.4845], ["Si", 0.6667, 0.5, 0.4845], ["Si", 0.8333, 0.8333, 0.4845], ["Si", 0.6667, 1.0, 0.4845], ["Si", 0.8333, 0.3333, 0.4845], ["Si", 0.0, 0.6667, 0.4845], ["Si", 0.0, 0.1667, 0.4845], ["C", 0.1667, 0.6667, 0.4708], ["C", 0.3333, 0.0, 0.4708], ["C", 0.1667, 0.1667, 0.4708], ["C", 0.3333, 0.5, 0.4708], ["C", 0.5, 0.8333, 0.4708], ["C", 0.5, 0.3333, 0.4708], ["C", 0.6667, 0.6667, 0.4708], ["C", 0.8333, 0.0, 0.4708], ["C", 0.6667, 0.1667, 0.4708], ["C", 0.8333, 0.5, 0.4708], ["C", 0.0, 0.8333, 0.4708], ["C", 0.0, 0.3333, 0.4708], ["Si", 0.1667, 0.6667, 0.4299], ["Si", 0.3333, 0.0, 0.4299], ["Si", 0.1667, 0.1667, 0.4299], ["Si", 0.3333, 0.5, 0.4299], ["Si", 0.5, 0.8333, 0.4299], ["Si", 0.5, 0.3333, 0.4299], ["Si", 0.6667, 0.6667, 0.4299], ["Si", 0.8333, 0.0, 0.4299], ["Si", 0.6667, 0.1667, 0.4299], ["Si", 0.8333, 0.5, 0.4299], ["Si", 0.0, 0.8333, 0.4299], ["Si", 0.0, 0.3333, 0.4299], ["C", 1.0, 0.5, 0.4164], ["C", 0.1667, 0.8333, 0.4164], ["C", 0.0, 0.0, 0.4164], ["C", 0.1667, 0.3333, 0.4164], ["C", 0.3333, 0.6667, 0.4164], ["C", 0.3333, 0.1667, 0.4164], ["C", 0.5, 0.5, 0.4164], ["C", 0.6667, 0.8333, 0.4164], ["C", 0.5, 1.0, 0.4164], ["C", 0.6667, 0.3333, 0.4164], ["C", 0.8333, 0.6667, 0.4164], ["C", 0.8333, 0.1667, 0.4164], ["Si", 1.0, 0.5, 0.3754], ["Si", 0.1667, 0.8333, 0.3754], ["Si", 0.0, 0.0, 0.3754], ["Si", 0.1667, 0.3333, 0.3754], ["Si", 0.3333, 0.6667, 0.3754], ["Si", 0.3333, 0.1667, 0.3754], ["Si", 0.5, 0.5, 0.3754], ["Si", 0.6667, 0.8333, 0.3754], ["Si", 0.5, 1.0, 0.3754], ["Si", 0.6667, 0.3333, 0.3754], ["Si", 0.8333, 0.6667, 0.3754], ["Si", 0.8333, 0.1667, 0.3754], ["C", 0.1667, 0.6667, 0.3617], ["C", 0.3333, 0.0, 0.3617], ["C", 0.1667, 0.1667, 0.3617], ["C", 0.3333, 0.5, 0.3617], ["C", 0.5, 0.8333, 0.3617], ["C", 0.5, 0.3333, 0.3617], ["C", 0.6667, 0.6667, 0.3617], ["C", 0.8333, 0.0, 0.3617], ["C", 0.6667, 0.1667, 0.3617], ["C", 0.8333, 0.5, 0.3617], ["C", 0.0, 0.8333, 0.3617], ["C", 0.0, 0.3333, 0.3617], ["H", 0.1667, 0.6667, 0.3386], ["H", 0.3333, 0.0, 0.3386], ["H", 0.1667, 0.1667, 0.3386], ["H", 0.3333, 0.5, 0.3386], ["H", 0.5, 0.8333, 0.3386], ["H", 0.5, 0.3333, 0.3386], ["H", 0.6667, 0.6667, 0.3386], ["H", 0.8333, 0.0, 0.3386], ["H", 0.6667, 0.1667, 0.3386], ["H", 0.8333, 0.5, 0.3386], ["H", 0.0, 0.8333, 0.3386], ["H", 0.0, 0.3333, 0.3386], ["Si", 0.9978, 0.4945, 0.9998], ["Si", 0.1688, 0.8349, 0.0], ["Si", 0.0028, 0.9984, 0.0002], ["Si", 0.1642, 0.3248, 0.0016], ["Si", 0.3271, 0.6613, 0.9997], ["Si", 0.3378, 0.1703, 0.0014], ["Si", 0.4915, 0.4967, 0.0003], ["Si", 0.6636, 0.8276, 0.9997], ["Si", 0.5026, 0.0052, 0.9974], ["Si", 0.6664, 0.3403, 0.0001], ["Si", 0.838, 0.668, 0.9996], ["Si", 0.8336, 0.1644, 0.9986], ["C", 0.1637, 0.665, 0.0131], ["C", 0.336, 0.0008, 0.0131], ["C", 0.1675, 0.1626, 0.0148], ["C", 0.3282, 0.4973, 0.0143], ["C", 0.4976, 0.8328, 0.0118], ["C", 0.5005, 0.336, 0.0146], ["C", 0.6661, 0.6629, 0.0129], ["C", 0.8327, 0.9973, 0.0125], ["C", 0.6684, 0.1699, 0.0121], ["C", 0.8356, 0.5013, 0.0136], ["C", 0.0017, 0.833, 0.0137], ["C", 0.9985, 0.3293, 0.0135], ["Si", 0.1658, 0.6662, 0.0542], ["Si", 0.3341, 0.9999, 0.0542], ["Si", 0.1667, 0.1656, 0.055], ["Si", 0.3323, 0.4996, 0.0547], ["Si", 0.4992, 0.8334, 0.0536], ["Si", 0.5003, 0.334, 0.0549], ["Si", 0.6667, 0.6656, 0.0541], ["Si", 0.8332, 0.9997, 0.054], ["Si", 0.6669, 0.1672, 0.0537], ["Si", 0.8339, 0.5004, 0.0544], ["Si", 0.0002, 0.8331, 0.0545], ["Si", 0.9992, 0.3324, 0.0544], ["C", 0.1667, 0.5, 0.068], ["C", 0.3333, 0.8333, 0.068], ["C", 0.1667, 1.0, 0.068], ["C", 0.3333, 0.3333, 0.068], ["C", 0.5, 0.6667, 0.068], ["C", 0.5, 0.1667, 0.068], ["C", 0.6667, 0.5, 0.068], ["C", 0.8333, 0.8333, 0.068], ["C", 0.6667, 1.0, 0.068], ["C", 0.8333, 0.3333, 0.068], ["C", 0.0, 0.6667, 0.068], ["C", 0.0, 0.1667, 0.068], ["Si", 0.1667, 0.5, 0.1091], ["Si", 0.3333, 0.8333, 0.1091], ["Si", 0.1667, 1.0, 0.1091], ["Si", 0.3333, 0.3333, 0.1091], ["Si", 0.5, 0.6667, 0.1091], ["Si", 0.5, 0.1667, 0.1091], ["Si", 0.6667, 0.5, 0.1091], ["Si", 0.8333, 0.8333, 0.1091], ["Si", 0.6667, 1.0, 0.1091], ["Si", 0.8333, 0.3333, 0.1091], ["Si", 0.0, 0.6667, 0.1091], ["Si", 0.0, 0.1667, 0.1091], ["C", 0.1667, 0.6667, 0.1227], ["C", 0.3333, 0.0, 0.1227], ["C", 0.1667, 0.1667, 0.1227], ["C", 0.3333, 0.5, 0.1227], ["C", 0.5, 0.8333, 0.1227], ["C", 0.5, 0.3333, 0.1227], ["C", 0.6667, 0.6667, 0.1227], ["C", 0.8333, 0.0, 0.1227], ["C", 0.6667, 0.1667, 0.1227], ["C", 0.8333, 0.5, 0.1227], ["C", 0.0, 0.8333, 0.1227], ["C", 0.0, 0.3333, 0.1227], ["Si", 0.1667, 0.6667, 0.1636], ["Si", 0.3333, 0.0, 0.1636], ["Si", 0.1667, 0.1667, 0.1636], ["Si", 0.3333, 0.5, 0.1636], ["Si", 0.5, 0.8333, 0.1636], ["Si", 0.5, 0.3333, 0.1636], ["Si", 0.6667, 0.6667, 0.1636], ["Si", 0.8333, 0.0, 0.1636], ["Si", 0.6667, 0.1667, 0.1636], ["Si", 0.8333, 0.5, 0.1636], ["Si", 0.0, 0.8333, 0.1636], ["Si", 0.0, 0.3333, 0.1636], ["C", 1.0, 0.5, 0.1771], ["C", 0.1667, 0.8333, 0.1771], ["C", 0.0, 0.0, 0.1771], ["C", 0.1667, 0.3333, 0.1771], ["C", 0.3333, 0.6667, 0.1771], ["C", 0.3333, 0.1667, 0.1771], ["C", 0.5, 0.5, 0.1771], ["C", 0.6667, 0.8333, 0.1771], ["C", 0.5, 1.0, 0.1771], ["C", 0.6667, 0.3333, 0.1771], ["C", 0.8333, 0.6667, 0.1771], ["C", 0.8333, 0.1667, 0.1771], ["Si", 1.0, 0.5, 0.2181], ["Si", 0.1667, 0.8333, 0.2181], ["Si", 0.0, 0.0, 0.2181], ["Si", 0.1667, 0.3333, 0.2181], ["Si", 0.3333, 0.6667, 0.2181], ["Si", 0.3333, 0.1667, 0.2181], ["Si", 0.5, 0.5, 0.2181], ["Si", 0.6667, 0.8333, 0.2181], ["Si", 0.5, 1.0, 0.2181], ["Si", 0.6667, 0.3333, 0.2181], ["Si", 0.8333, 0.6667, 0.2181], ["Si", 0.8333, 0.1667, 0.2181], ["C", 0.1667, 0.6667, 0.2318], ["C", 0.3333, 0.0, 0.2318], ["C", 0.1667, 0.1667, 0.2318], ["C", 0.3333, 0.5, 0.2318], ["C", 0.5, 0.8333, 0.2318], ["C", 0.5, 0.3333, 0.2318], ["C", 0.6667, 0.6667, 0.2318], ["C", 0.8333, 0.0, 0.2318], ["C", 0.6667, 0.1667, 0.2318], ["C", 0.8333, 0.5, 0.2318], ["C", 0.0, 0.8333, 0.2318], ["C", 0.0, 0.3333, 0.2318], ["H", 0.1667, 0.6667, 0.255], ["H", 0.3333, 0.0, 0.255], ["H", 0.1667, 0.1667, 0.255], ["H", 0.3333, 0.5, 0.255], ["H", 0.5, 0.8333, 0.255], ["H", 0.5, 0.3333, 0.255], ["H", 0.6667, 0.6667, 0.255], ["H", 0.8333, 0.0, 0.255], ["H", 0.6667, 0.1667, 0.255], ["H", 0.8333, 0.5, 0.255], ["H", 0.0, 0.8333, 0.255], ["H", 0.0, 0.3333, 0.255], ["O", 0.3459, 0.0638, 0.7464], ["La", 0.1743, 0.4444, 0.9347], ["O", 0.2289, 0.3904, 0.8868], ["O", 0.5032, 0.0066, 0.6319], ["O", 0.629, 0.7389, 0.7913], ["O", 0.6382, 0.7429, 0.9056], ["O", 0.7926, 0.4368, 0.8111], ["Sr", 0.2032, 0.5879, 0.8614], ["La", 0.7096, 0.2379, 0.9314], ["O", 0.199, 0.1561, 0.8336], ["O", 0.7079, 0.0631, 0.8982], ["La", 0.0848, 0.9113, 0.8624], ["O", 0.5906, 0.4816, 0.7323], ["O", 0.0198, 0.0437, 0.8966], ["O", 0.5943, 0.681, 0.685], ["La", 0.8882, 0.9184, 0.7925], ["La", 0.8311, 0.9657, 0.9326], ["O", 0.5314, 0.2208, 0.6926], ["La", 0.8226, 0.4841, 0.7296], ["Sr", 0.1448, 0.2486, 0.6477], ["O", 0.0127, 0.9963, 0.9645], ["Sr", 0.8542, 0.8795, 0.6642], ["O", 0.1915, 0.3627, 0.7397], ["O", 0.6173, 0.3748, 0.8985], ["La", 0.0568, 0.641, 0.6628], ["La", 0.4915, 0.8026, 0.6613], ["O", 0.4544, 0.7456, 0.8465], ["La", 0.3656, 0.2773, 0.7285], ["O", 0.1688, 0.8386, 0.6302], ["La", 0.6628, 0.7328, 0.7328], ["La", 0.9383, 0.1835, 0.7277], ["O", 0.4686, 0.4927, 0.9652], ["O", 0.9864, 0.475, 0.6283], ["O", 0.0603, 0.6452, 0.7467], ["O", 0.9418, 0.4122, 0.898], ["O", 0.0194, 0.0112, 0.6285], ["Sr", 0.7547, 0.2308, 0.6607], ["O", 0.6678, 0.3655, 0.9649], ["La", 0.3246, 0.0415, 0.6627], ["O", 0.3106, 0.6511, 0.6302], ["O", 0.2331, 0.5869, 0.7859], ["La", 0.2157, 0.0422, 0.9351], ["O", 0.1731, 0.8421, 0.9641], ["La", 0.3774, 0.3081, 0.8704], ["La", 0.0342, 0.6587, 0.9308], ["O", 0.8815, 0.6636, 0.693], ["O", 0.5311, 0.0523, 0.8091], ["O", 0.974, 0.4223, 0.6985], ["Sr", 0.4541, 0.9611, 0.8664], ["O", 0.8115, 0.0161, 0.8345], ["O", 0.8289, 0.6643, 0.7661], ["O", 0.5131, 0.0208, 0.9617], ["O", 0.3068, 0.6444, 0.9642], ["La", 0.9555, 0.2006, 0.8704], ["O", 0.352, 0.1855, 0.9662], ["O", 0.8846, 0.7504, 0.8309], ["O", 0.4719, 0.7978, 0.7437], ["O", 0.1556, 0.2987, 0.9664], ["O", 0.8516, 0.6743, 0.9636], ["O", 0.181, 0.1249, 0.6897], ["O", 0.2149, 0.824, 0.8319], ["La", 0.5388, 0.0414, 0.7262], ["O", 0.6727, 0.8411, 0.6291], ["O", 0.7026, 0.0231, 0.6942], ["O", 0.6608, 0.3447, 0.6297], ["O", 0.9127, 0.6999, 0.8927], ["La", 0.1806, 0.3443, 0.7952], ["O", 0.7535, 0.2283, 0.7496], ["La", 0.2311, 0.6006, 0.7324], ["La", 0.4483, 0.7972, 0.7978], ["O", 0.9586, 0.1684, 0.7784], ["O", 0.2879, 0.8149, 0.6899], ["La", 0.7947, 0.4953, 0.8648], ["La", 0.7853, 0.2132, 0.8023], ["Sr", 0.0812, 0.8784, 0.7301], ["O", 0.8337, 0.1576, 0.9625], ["O", 0.4821, 0.4998, 0.6291], ["La", 0.6262, 0.5125, 0.7946], ["O", 0.6581, 0.8139, 0.9643], ["O", 0.994, 0.4799, 0.9639], ["O", 0.3259, 0.191, 0.6281], ["O", 0.579, 0.5017, 0.8454], ["La", 0.6322, 0.4989, 0.6626], ["La", 0.3219, 0.077, 0.7981], ["La", 0.0247, 0.6685, 0.797], ["O", 0.8829, 0.1737, 0.6286], ["La", 0.6732, 0.7674, 0.8575], ["O", 0.831, 0.6651, 0.6311], ["La", 0.6462, 0.5611, 0.9354], ["Sr", 0.4697, 0.8196, 0.9328], ["O", 0.2494, 0.7473, 0.9019], ["O", 0.8879, 0.9445, 0.7356], ["O", 0.3856, 0.3153, 0.7821], ["O", 0.0161, 0.3584, 0.8311], ["O", 0.0972, 0.9115, 0.7827], ["O", 0.3201, 0.0748, 0.8852]]}, "definitions": "The barrier for holes is the channel's valence edge less the insulator's, and that for electrons is the insulator's conduction edge less the channel's. By our own rule, the glass's valence edge passes over one filled level for every 20 anions, which in oxides usually puts it 0.2 to 0.7 eV under the highest, and with nitrogen can put it further. Its conduction edge passes over up to as many empty levels that are spread over fewer than ten atoms.", "notes_on_the_results": {"caveats": ["Half or more of this design's stacks partly crystallised, so its mean barriers aren't those of a wholly amorphous insulator."]}, "run_times": ["r²SCAN and HSE06 on the channel's crystal (8 atoms): 8 s on 16 vCPUs (Intel Xeon).", "melt, quench and vibrations of the glass with PET-MAD, 6 runs (96 atoms): 636 to 1,810 s each on 4 vCPUs (AMD EPYC, Intel Xeon).", "r²SCAN relaxation of the glass in the DFT code, 6 runs (96 atoms): 175 to 1,143 s each on 16 vCPUs (Intel Xeon).", "levels of the glass in the DFT code, once with HSE06 and twice with dielectric-dependent PBE0, 6 runs (96 atoms): 514 to 843 s each on 16 vCPUs (Intel Xeon).", "melt and quench of the insulator on the channel with PET-MAD, 10 runs (264 atoms): 719 to 1,829 s each on 16 vCPUs (AMD EPYC, Intel Xeon).", "r²SCAN relaxation of the stack in the DFT code, 10 runs (360 atoms): 271 to 690 s each on 16 vCPUs (AMD EPYC, Intel Xeon)."]}